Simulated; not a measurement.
{"formula": "Tl3UI7", "space_group": "P1", "property": "orbital make-up of the electronic states", "method": {"name": "r²SCAN+U (U = 1 eV on uranium), with Löwdin's projections of the states", "program": "dft", "known_error": "We haven't tested it with a U on an f shell, and without a U another choice of orbitals often changes a share by 10 to 60% of itself, and typically moves a centre by 0.1 eV, or by 0.3 for an early metal's d and 0.7 for a metal's p."}, "notes": ["The DFT code projects the states on free atoms' orbitals, made orthogonal by Löwdin's method, and our own script averages over energy, so counts and shares are approximate.", "A shell's centre is the mean energy of the middle 80% of its filled states, over all its element's atoms, and its marks are the means around their 10% and 90% points. Its count includes its share of the bonds, so a formally empty shell has one too.", "Energies are from the valence-band top, and states are counted down to −12 eV, or −17 for Tl 6s, Tl 6p, U 6d and I 5p. A shell may have gaps between its marks, so its centre is a mean and needn't be a level. Weight in a distant band can pull a mark far out, and the centre too.", "The U lowers the filled states of the shell that it acts on and raises the empty ones, so these figures depend on its size.", "In reality the 5f states of U are much changed by spin–orbit coupling and by correlation, which are left out, so their figures are only a rough guide.", "The shares of the highest filled and the lowest empty state are means over any states that are degenerate with them. Those within 0.3 eV can differ, since a flatter band nearby can outweigh that state.", "The rest of the states lies in shells that aren't named, such as most elements' outer s, or in no orbital, as between the atoms. Most metals' empty p shells aren't projected on, so their neighbours' counts and shares take in part of that weight.", "The d shell of U is wide enough to take in part of the neighbours' states, so its weight in the filled states can be too high.", "These states are calculated without spin–orbit coupling, which would split I 5p and Tl 6p.", "The remaining notes are on the crystal's structure and ground state.", "The ground state's moments on uranium are the spins alone, without the orbital moments that spin–orbit coupling brings. The real moments on uranium, and their order, may be quite different, or they may vanish.", "In our tests on UO₂, CeO₂ and CeF₃, the gap in r²SCAN+U was about 1 to 3 eV too narrow (against the measured gaps in Chen and Kaltsoyannis, J. Phys. Chem. C 126, 11426, 2022; Lukens et al., Chemical Science, 2023; and Itoh et al., Journal of Luminescence, 2009).", "With spin–orbit coupling a gap in r²SCAN+U is usually too narrow, so it needn't be nearer the real one than the gap without.", "r²SCAN+U can choose the wrong magnetic order, or give one to a crystal that really has none."], "caution": "The crystal's structure or ground state is in some doubt; see the notes after the results.", "structure": {"cell": {"a": 8.146, "b": 8.232, "c": 9.168, "alpha": 65.8, "beta": 70.04, "gamma": 80.93}, "sites": [["Tl", "1a", 0, 0, 0], ["Tl", "1a", 0.2433, 0.7187, 0.5144], ["Tl", "1a", 0.5459, 0.434, 0.9871], ["U", "1a", 0.6723, 0.1287, 0.561], ["I", "1a", 0.0454, 0.1342, 0.3107], ["I", "1a", 0.3529, 0.2825, 0.7894], ["I", "1a", 0.3634, 0.8278, 0.7751], ["I", "1a", 0.5937, 0.02, 0.3038], ["I", "1a", 0.6309, 0.5002, 0.3104], ["I", "1a", 0.8353, 0.8008, 0.7889], ["I", "1a", 0.8669, 0.324, 0.6812]], "relaxed_in": "r²SCAN+U (U = 1 eV on uranium)", "starting_structure": "a calculated one from the Alexandria database"}, "values": {"filled_shells": {"Tl 6s": {"electrons_per_atom": 2.0, "centre_eV": -3.98, "lower_mark_eV": -4.8, "upper_mark_eV": -0.6}, "Tl 6p": {"electrons_per_atom": 0.9, "centre_eV": null, "lower_mark_eV": null, "upper_mark_eV": -0.6}, "U 6d": {"electrons_per_atom": 2.3, "centre_eV": null, "lower_mark_eV": null, "upper_mark_eV": -1.1}, "U 5f": {"electrons_per_atom": 2.8, "centre_eV": -1.01, "lower_mark_eV": -1.7, "upper_mark_eV": -0.4}, "I 5p": {"electrons_per_atom": 5.2, "centre_eV": -1.35, "lower_mark_eV": -2.8, "upper_mark_eV": -0.3}}, "shares_within_0.3_eV_of_the_valence_band_top_percent": {"I 5p": 85, "Tl 6s": 8, "U 5f": 5, "Tl 6p": 2, "U 6d": 1, "the rest": 1}, "shares_within_0.3_eV_of_the_conduction_band_bottom_percent": {"U 5f": 87, "I 5p": 11, "Tl 6p": 1, "the rest": 1}, "shares_of_the_highest_filled_state_percent": {"I 5p": 76, "Tl 6s": 13, "U 5f": 10, "Tl 6p": 1, "the rest": 1}, "shares_of_the_lowest_empty_state_percent": {"U 5f": 90, "I 5p": 9, "Tl 6p": 1, "the rest": 1}, "other_spins_edge_below_the_valence_band_top_eV": 0.01, "other_spins_edge_above_the_conduction_band_bottom_eV": 1.2, "top_and_bottom_have_opposite_spins": false}, "ground_state": {"method": "r²SCAN+U", "program": "dft", "energy_above_hull_meV_per_atom": 67, "magnetic_order": "ferromagnetic", "kind_of_order_is_decided_in_this_method": false}, "notes_on_the_results": {"notes": ["Part of Tl 6p lies far down, among the s bands, which pull its lower mark down to −11.7 eV, and can pull its centre too, which comes out at −3.11 eV, so neither is given as a value.", "Part of U 6d lies far down, among the s bands, which pull its lower mark down to −11.5 eV, and can pull its centre too, which comes out at −3.06 eV, so neither is given as a value.", "The remaining notes are on the crystal's structure and ground state.", "The crystal's relaxation began in space group Cm with 11 atoms in the primitive cell, and didn't keep that symmetry.", "The magnetic order is undecided, since the lowest states are too close to rank with confidence. The spins lie 8.1 Å or more apart and hardly couple, so they would be paramagnetic at all but the lowest temperatures.", "The electrons with a U may settle in several states, and this is the lowest that a search found in this cell. An order of f orbitals can distort a crystal far more here than it really does."]}, "run_times": {"this_property": ["r²SCAN+U single point with density of states (11 atoms, 4×4×4 k-mesh, 448-point k-mesh for the density of states, spin-polarised): 5.7 min on 16 vCPUs (AMD EPYC)."]}}